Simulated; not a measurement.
{"formula": "PdBrCl3", "space_group": "P1", "property": "spin–orbit splittings at the band edges", "method": {"name": "r²SCAN with spin–orbit coupling", "program": "dft", "known_error": "In our tests on 11 semiconductors with no atom heavier than tellurium, r²SCAN's split-off energies were typically 5% under the measured ones (in Carrier and Wei, arXiv:cond-mat/0403409), while its gaps are usually too narrow, and its spin splittings have had only one test against measurement (Sakano et al., arXiv:1205.3005)."}, "notes": ["The bands, and so the gap, were made self-consistent with spin–orbit coupling, with no atom moved.", "Coordinates of k are in the reciprocal axes of the conventional cell."], "caution": "Some of these results are doubtful; see the notes after them.", "values": {"r²SCAN_gap_without_the_coupling_eV": 0.6, "r²SCAN_gap_with_the_coupling_eV": 0.58, "valence_top_at": "near k = (0.48, −0.04, 0.02)", "conduction_bottom_at": "near k = (0.42, 0.42, 0.33)", "valence_spin_splitting_meV": 5, "valence_spin_splitting_coefficient_α_eV_Å": 0.09, "conduction_spin_splitting_meV": 17, "conduction_spin_splitting_coefficient_α_eV_Å": 0.11}, "structure": {"cell": {"a": 5.771, "b": 6.297, "c": 7.175, "alpha": 82.17, "beta": 78.81, "gamma": 78.49}, "sites": [["Pd", "1a", 0, 0, 0], ["Pd", "1a", 0.0986, 0.4902, 0.7538], ["Br", "1a", 0.1283, 0.1434, 0.264], ["Br", "1a", 0.7614, 0.3625, 0.423], ["Cl", "1a", 0.2396, 0.6789, 0.0825], ["Cl", "1a", 0.3068, 0.136, 0.7634], ["Cl", "1a", 0.4195, 0.6277, 0.5751], ["Cl", "1a", 0.6827, 0.8995, 0.2102], ["Cl", "1a", 0.7688, 0.3457, 0.9239], ["Cl", "1a", 0.884, 0.8418, 0.7564]], "relaxed_in": "r²SCAN+rVV10", "starting_structure": "a calculated one from the Alexandria database"}, "ground_state": {"method": "r²SCAN+rVV10", "program": "dft", "energy_above_hull_meV_per_atom": 47, "magnetic_order": "none"}, "notes_on_the_results": {"notes": ["r²SCAN's gap with the coupling, 0.58 eV, is well under HSE06's with spin–orbit coupling, 1.48, which can make the spin splittings many times too large.", "Without the coupling, neither edge is a threefold level that lies clear of the other bands, so no split-off energy is given.", "Spins at the valence edge: the band's two branches lie 5.1 meV apart. The edge lies 0.052 Å⁻¹ from the zone-boundary point k = (0.5, 0, 0), where time reversal makes them meet, and 1.1 meV higher than the band there. Near that point they part by 2αk, with a linear coefficient α of 0.09 eV Å along [1 −3 −2], 0.06 roughly along [3 1 −1], and next to nothing at right angles to both. The spins mix Rashba's pattern with a radial one. Their component along any one axis makes up at most 68% of their squared length, with each direction of k weighted by its splitting squared. Rashba's pattern makes up 45% of the spins' squared length, with the same weights.", "Spins at the conduction edge: the band's two branches lie 17 meV apart. The edge lies 0.168 Å⁻¹ from the zone-boundary point k = (0.5, 0.5, 0.5), where time reversal makes them meet, and 7.0 meV lower than the band there. Near that point they part by 2αk, with a linear coefficient α of 0.11 eV Å roughly along [3 1 −2], 0.07 roughly along [2 2 3], and next to nothing at right angles to both. The spins mix Rashba's pattern with Dresselhaus's. Their component along any one axis makes up at most 71% of their squared length, with each direction of k weighted by its splitting squared. Rashba's pattern makes up 46% of the spins' squared length, with the same weights.", "The remaining notes are on the crystal's structure and ground state.", "In our tests on compounds of Rh, Ir, Pd, Pt or Au with oxygen or a halogen, so narrow a gap in r²SCAN+rVV10 was typically 45 to 65% narrower than HSE06's, which may itself be too wide."]}, "run_times": {"this_property": ["r²SCAN single point (10 atoms, 45 k-points): 16 s on 4 vCPUs (Intel Xeon).", "r²SCAN single point (10 atoms, 168 k-points): 12 s on 16 vCPUs (Intel Xeon).", "r²SCAN single point with band energies, 2 runs (10 atoms, 96 k-points): 11 s (bands at 37 k-points) and 24 s (bands at 276 k-points) on 16 vCPUs (Intel Xeon).", "r²SCAN single point with band energies (10 atoms, 96 k-points, bands at 15 k-points): 39 s on 4 vCPUs (Intel Xeon).", "r²SCAN+SOC single point with band energies (10 atoms, 72 k-points, with a search for the band edges over many further k-points): 71 s on 16 vCPUs (Intel Xeon).", "Together these used 35 vCPU-minutes."]}}